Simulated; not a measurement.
{"formula": "Ba3SrTa2O9", "space_group": "P6_3/m", "property": "shifts of the vibrations at Γ with pressure", "method": {"name": "harmonic modes at Γ, from force constants by perturbation theory in r²SCAN, in cells with 2% less and more volume, with the shape and atoms relaxed", "program": "The DFT code, with our own scripts for the modes and their slopes", "known_error": "In our tests on 14 insulators without moments, half of 62 measured slopes, all under 10 cm⁻¹ per GPa, were met within 0.4, and nine in ten within 1.1."}, "notes": ["A Grüneisen parameter is −d ln ν/d ln V, and a slope is that times the frequency over the bulk modulus, both at zero pressure and 0 K.", "Under 50 cm⁻¹ neither a Grüneisen parameter nor a slope counts as a value, since a small error in the forces can change them much.", "In our tests, two codes' Grüneisen parameters differed by up to 0.15 for lines above 170 cm⁻¹, and mostly by up to 0.4 for those from 90 to 150, and none under 90 was compared. For a line near 90 cm⁻¹ that pressure softens fast, they were −5.9 and −4.4.", "Polar modes are taken at their transverse frequencies.", "The values leave out spin–orbit coupling.", "The remaining notes are on the crystal's structure and ground state.", "In a wide-gap oxide of Ti, V, Nb, Ta, Mo or W, the gap in r²SCAN is typically 0 to 15% below the measured edge of absorption, by our tests."], "caution": "Some of these results are doubtful; see the notes after them.", "values": {"highest_mode_slope_cm-1_per_GPa": 7.4, "highest_mode_gruneisen_parameter": 0.81, "least_gruneisen_parameter_of_modes_from_50_cm-1": -0.8, "modes": [{"frequency_cm-1": 29, "symmetry": "E1g", "allowed_in": "Raman", "gruneisen_parameter": null, "slope_cm-1_per_GPa": null, "kinetic_energy_and_motion": "O 50%, Ba 27%, Ta 23%; turns Ta₂O₉ groups"}, {"frequency_cm-1": 38, "symmetry": "Bg", "allowed_in": "neither Raman nor infrared", "gruneisen_parameter": null, "slope_cm-1_per_GPa": null, "kinetic_energy_and_motion": "Ba 90%"}, {"frequency_cm-1": 41, "symmetry": "E2u", "allowed_in": "neither Raman nor infrared", "gruneisen_parameter": null, "slope_cm-1_per_GPa": null, "kinetic_energy_and_motion": "Ta 34%, Ba 31%, O 24%; turns Ta₂O₉ groups"}, {"frequency_cm-1": 42, "symmetry": "E2g", "allowed_in": "Raman", "gruneisen_parameter": null, "slope_cm-1_per_GPa": null, "kinetic_energy_and_motion": "Ba 47%, Ta 34%, O 19%"}, {"frequency_cm-1": 56, "symmetry": "Au", "allowed_in": "infrared", "gruneisen_parameter": -0.5, "slope_cm-1_per_GPa": -0.3, "kinetic_energy_and_motion": "Ba 66%, Ta 23%"}, {"frequency_cm-1": 80, "symmetry": "Ag", "allowed_in": "Raman", "gruneisen_parameter": -0.8, "slope_cm-1_per_GPa": -0.7, "kinetic_energy_and_motion": "Ba 98%"}, {"frequency_cm-1": 81, "symmetry": "Au", "allowed_in": "infrared", "gruneisen_parameter": 2.2, "slope_cm-1_per_GPa": 2.0, "kinetic_energy_and_motion": "Ba 86%"}, {"frequency_cm-1": 86, "symmetry": "Bg", "allowed_in": "neither Raman nor infrared", "gruneisen_parameter": 2.1, "slope_cm-1_per_GPa": 2.0, "kinetic_energy_and_motion": "Ba 99%"}, {"frequency_cm-1": 91, "symmetry": "Bu", "allowed_in": "neither Raman nor infrared", "gruneisen_parameter": 0.0, "slope_cm-1_per_GPa": 0.0, "kinetic_energy_and_motion": "Ba 98%"}, {"frequency_cm-1": 93, "symmetry": "Bg", "allowed_in": "neither Raman nor infrared", "gruneisen_parameter": 0.8, "slope_cm-1_per_GPa": 0.8, "kinetic_energy_and_motion": "Ta 79%; shifts Ta₂O₉ groups"}, {"frequency_cm-1": 97, "symmetry": "E1u", "allowed_in": "infrared", "gruneisen_parameter": 1.4, "slope_cm-1_per_GPa": 1.6, "kinetic_energy_and_motion": "Ba 79%"}, {"frequency_cm-1": 97, "symmetry": "E2g", "allowed_in": "Raman", "gruneisen_parameter": 0.6, "slope_cm-1_per_GPa": 0.6, "kinetic_energy_and_motion": "Ba 76%, O 19%"}, {"frequency_cm-1": 114, "symmetry": "E2u", "allowed_in": "neither Raman nor infrared", "gruneisen_parameter": -0.8, "slope_cm-1_per_GPa": -1.0, "kinetic_energy_and_motion": "O 68%, Ba 19%"}, {"frequency_cm-1": 121, "symmetry": "E1u", "allowed_in": "infrared", "gruneisen_parameter": 0.9, "slope_cm-1_per_GPa": 1.2, "kinetic_energy_and_motion": "Ba 59%, O 29%"}, {"frequency_cm-1": 121, "symmetry": "E1g", "allowed_in": "Raman", "gruneisen_parameter": 1.5, "slope_cm-1_per_GPa": 2.0, "kinetic_energy_and_motion": "Ba 64%, O 35%"}, {"frequency_cm-1": 126, "symmetry": "E2g", "allowed_in": "Raman", "gruneisen_parameter": 1.6, "slope_cm-1_per_GPa": 2.3, "kinetic_energy_and_motion": "Ba 68%, O 21%"}, {"frequency_cm-1": 128, "symmetry": "E2u", "allowed_in": "neither Raman nor infrared", "gruneisen_parameter": 1.0, "slope_cm-1_per_GPa": 1.4, "kinetic_energy_and_motion": "Ba 50%, Ta 27%, Sr 19%"}, {"frequency_cm-1": 149, "symmetry": "E1u", "allowed_in": "infrared", "gruneisen_parameter": -0.4, "slope_cm-1_per_GPa": -0.6, "kinetic_energy_and_motion": "O 44%, Sr 38%, Ba 17%"}, {"frequency_cm-1": 150, "symmetry": "E1g", "allowed_in": "Raman", "gruneisen_parameter": 0.9, "slope_cm-1_per_GPa": 1.5, "kinetic_energy_and_motion": "Ta 69%, O 22%"}, {"frequency_cm-1": 151, "symmetry": "Bu", "allowed_in": "neither Raman nor infrared", "gruneisen_parameter": 1.0, "slope_cm-1_per_GPa": 1.6, "kinetic_energy_and_motion": "Sr 47%, O 41%"}, {"frequency_cm-1": 164, "symmetry": "E2g", "allowed_in": "Raman", "gruneisen_parameter": -0.1, "slope_cm-1_per_GPa": -0.1, "kinetic_energy_and_motion": "O 75%, Ta 17%; bends Ta₂O₉ groups"}, {"frequency_cm-1": 167, "symmetry": "Ag", "allowed_in": "Raman", "gruneisen_parameter": 1.7, "slope_cm-1_per_GPa": 3.1, "kinetic_energy_and_motion": "O 96%; turns Ta₂O₉ groups"}, {"frequency_cm-1": 168, "symmetry": "Bu", "allowed_in": "neither Raman nor infrared", "gruneisen_parameter": 1.7, "slope_cm-1_per_GPa": 3.2, "kinetic_energy_and_motion": "O 70%, Ta 18%; turns Ta₂O₉ groups"}, {"frequency_cm-1": 178, "symmetry": "E1u", "allowed_in": "infrared", "gruneisen_parameter": 1.9, "slope_cm-1_per_GPa": 3.8, "kinetic_energy_and_motion": "Sr 45%, O 41%"}, {"frequency_cm-1": 179, "symmetry": "Au", "allowed_in": "infrared", "gruneisen_parameter": 0.91, "slope_cm-1_per_GPa": 1.8, "kinetic_energy_and_motion": "Sr 59%, O 34%"}, {"frequency_cm-1": 186, "symmetry": "E2u", "allowed_in": "neither Raman nor infrared", "gruneisen_parameter": 2.3, "slope_cm-1_per_GPa": 4.8, "kinetic_energy_and_motion": "Sr 57%, Ta 30%"}, {"frequency_cm-1": 211, "symmetry": "Ag", "allowed_in": "Raman", "gruneisen_parameter": 1.11, "slope_cm-1_per_GPa": 2.6, "kinetic_energy_and_motion": "Ta 77%, O 23%; bends Ta₂O₉ groups"}, {"frequency_cm-1": 224, "symmetry": "Bg", "allowed_in": "neither Raman nor infrared", "gruneisen_parameter": 1.66, "slope_cm-1_per_GPa": 4.2, "kinetic_energy_and_motion": "O 97%; bends Ta₂O₉ groups"}, {"frequency_cm-1": 224, "symmetry": "Au", "allowed_in": "infrared", "gruneisen_parameter": 1.98, "slope_cm-1_per_GPa": 5.0, "kinetic_energy_and_motion": "O 63%, Sr 27%; bends Ta₂O₉ groups"}, {"frequency_cm-1": 235, "symmetry": "Bu", "allowed_in": "neither Raman nor infrared", "gruneisen_parameter": 1.2, "slope_cm-1_per_GPa": 3.2, "kinetic_energy_and_motion": "Ta 51%, Sr 32%, O 16%; bends Ta₂O₉ groups"}, {"frequency_cm-1": 265, "symmetry": "Bu", "allowed_in": "neither Raman nor infrared", "gruneisen_parameter": 1.03, "slope_cm-1_per_GPa": 3.0, "kinetic_energy_and_motion": "O 90%; bends Ta₂O₉ groups"}, {"frequency_cm-1": 266, "symmetry": "Ag", "allowed_in": "Raman", "gruneisen_parameter": 0.99, "slope_cm-1_per_GPa": 2.9, "kinetic_energy_and_motion": "O 97%; bends Ta₂O₉ groups"}, {"frequency_cm-1": 289, "symmetry": "Au", "allowed_in": "infrared", "gruneisen_parameter": 0.07, "slope_cm-1_per_GPa": 0.2, "kinetic_energy_and_motion": "O 83%, Ta 16%; bends Ta₂O₉ groups"}, {"frequency_cm-1": 300, "symmetry": "E2u", "allowed_in": "neither Raman nor infrared", "gruneisen_parameter": 0.47, "slope_cm-1_per_GPa": 1.6, "kinetic_energy_and_motion": "O 98%; bends Ta₂O₉ groups"}, {"frequency_cm-1": 308, "symmetry": "E1u", "allowed_in": "infrared", "gruneisen_parameter": 0.9, "slope_cm-1_per_GPa": 3.1, "kinetic_energy_and_motion": "O 85%; bends Ta₂O₉ groups"}, {"frequency_cm-1": 309, "symmetry": "E2g", "allowed_in": "Raman", "gruneisen_parameter": 1.13, "slope_cm-1_per_GPa": 3.9, "kinetic_energy_and_motion": "O 79%, Ta 20%; stretches Ta–O"}, {"frequency_cm-1": 315, "symmetry": "E1u", "allowed_in": "infrared", "gruneisen_parameter": 0.85, "slope_cm-1_per_GPa": 3.0, "kinetic_energy_and_motion": "O 83%; bends Ta₂O₉ groups"}, {"frequency_cm-1": 317, "symmetry": "E1g", "allowed_in": "Raman", "gruneisen_parameter": 0.52, "slope_cm-1_per_GPa": 1.9, "kinetic_energy_and_motion": "O 99%; bends Ta₂O₉ groups"}, {"frequency_cm-1": 324, "symmetry": "E2g", "allowed_in": "Raman", "gruneisen_parameter": 0.6, "slope_cm-1_per_GPa": 2.2, "kinetic_energy_and_motion": "O 93%; bends Ta₂O₉ groups"}, {"frequency_cm-1": 347, "symmetry": "Bg", "allowed_in": "neither Raman nor infrared", "gruneisen_parameter": -0.15, "slope_cm-1_per_GPa": -0.6, "kinetic_energy_and_motion": "O 94%; bends Ta₂O₉ groups"}, {"frequency_cm-1": 355, "symmetry": "Ag", "allowed_in": "Raman", "gruneisen_parameter": -0.12, "slope_cm-1_per_GPa": -0.5, "kinetic_energy_and_motion": "O 88%; bends Ta₂O₉ groups"}, {"frequency_cm-1": 364, "symmetry": "Bu", "allowed_in": "neither Raman nor infrared", "gruneisen_parameter": 0.0, "slope_cm-1_per_GPa": 0.0, "kinetic_energy_and_motion": "O 89%; bends Ta₂O₉ groups"}, {"frequency_cm-1": 434, "symmetry": "E1u", "allowed_in": "infrared", "gruneisen_parameter": 0.52, "slope_cm-1_per_GPa": 2.5, "kinetic_energy_and_motion": "O 100%; bends Ta₂O₉ groups"}, {"frequency_cm-1": 435, "symmetry": "E2g", "allowed_in": "Raman", "gruneisen_parameter": 0.52, "slope_cm-1_per_GPa": 2.5, "kinetic_energy_and_motion": "O 100%; bends Ta₂O₉ groups"}, {"frequency_cm-1": 443, "symmetry": "E1g", "allowed_in": "Raman", "gruneisen_parameter": 0.74, "slope_cm-1_per_GPa": 3.7, "kinetic_energy_and_motion": "O 99%; stretches Ta–O antisymmetrically"}, {"frequency_cm-1": 443, "symmetry": "E2u", "allowed_in": "neither Raman nor infrared", "gruneisen_parameter": 0.74, "slope_cm-1_per_GPa": 3.7, "kinetic_energy_and_motion": "O 99%; stretches Ta–O antisymmetrically"}, {"frequency_cm-1": 493, "symmetry": "Au", "allowed_in": "infrared", "gruneisen_parameter": 0.5, "slope_cm-1_per_GPa": 2.8, "kinetic_energy_and_motion": "O 93%; stretches Ta–O"}, {"frequency_cm-1": 540, "symmetry": "Ag", "allowed_in": "Raman", "gruneisen_parameter": 0.61, "slope_cm-1_per_GPa": 3.7, "kinetic_energy_and_motion": "O 98%; stretches Ta–O symmetrically"}, {"frequency_cm-1": 540, "symmetry": "Bu", "allowed_in": "neither Raman nor infrared", "gruneisen_parameter": 0.62, "slope_cm-1_per_GPa": 3.8, "kinetic_energy_and_motion": "O 97%; stretches Ta–O symmetrically"}, {"frequency_cm-1": 587, "symmetry": "Bg", "allowed_in": "neither Raman nor infrared", "gruneisen_parameter": 0.54, "slope_cm-1_per_GPa": 3.6, "kinetic_energy_and_motion": "O 91%; stretches Ta–O"}, {"frequency_cm-1": 647, "symmetry": "E1u", "allowed_in": "infrared", "gruneisen_parameter": 1.1, "slope_cm-1_per_GPa": 8.0, "kinetic_energy_and_motion": "O 93%; stretches Ta–O antisymmetrically"}, {"frequency_cm-1": 647, "symmetry": "E2u", "allowed_in": "neither Raman nor infrared", "gruneisen_parameter": 1.1, "slope_cm-1_per_GPa": 8.0, "kinetic_energy_and_motion": "O 94%; stretches Ta–O antisymmetrically"}, {"frequency_cm-1": 653, "symmetry": "E2g", "allowed_in": "Raman", "gruneisen_parameter": 1.15, "slope_cm-1_per_GPa": 8.4, "kinetic_energy_and_motion": "O 94%; stretches Ta–O antisymmetrically"}, {"frequency_cm-1": 653, "symmetry": "E1g", "allowed_in": "Raman", "gruneisen_parameter": 1.15, "slope_cm-1_per_GPa": 8.4, "kinetic_energy_and_motion": "O 94%; stretches Ta–O antisymmetrically"}, {"frequency_cm-1": 771, "symmetry": "Au", "allowed_in": "infrared", "gruneisen_parameter": 0.77, "slope_cm-1_per_GPa": 6.7, "kinetic_energy_and_motion": "O 99%; stretches Ta–O symmetrically"}, {"frequency_cm-1": 807, "symmetry": "Bg", "allowed_in": "neither Raman nor infrared", "gruneisen_parameter": 0.83, "slope_cm-1_per_GPa": 7.5, "kinetic_energy_and_motion": "O 98%; stretches Ta–O symmetrically"}, {"frequency_cm-1": 809, "symmetry": "Bu", "allowed_in": "neither Raman nor infrared", "gruneisen_parameter": 0.79, "slope_cm-1_per_GPa": 7.2, "kinetic_energy_and_motion": "O 97%; stretches Ta–O symmetrically"}, {"frequency_cm-1": 817, "symmetry": "Ag", "allowed_in": "Raman", "gruneisen_parameter": 0.81, "slope_cm-1_per_GPa": 7.4, "kinetic_energy_and_motion": "O 98%; stretches Ta–O symmetrically"}], "bulk_modulus_GPa": 89, "percent_change_of_axes_for_1_percent_of_volume": {"a": 0.21, "c": 0.58}}, "structure": {"cell": {"a": 6.084, "c": 15.465}, "sites": [["Ba", "2a", 0, 0, 0.25], ["Ba", "4f", "1/3", "2/3", 0.1194], ["Sr", "2b", 0, 0, 0], ["Ta", "4f", "1/3", "2/3", 0.6544], ["O", "6h", 0.4758, 0.0452, 0.25], ["O", "12i", 0.1147, 0.3551, 0.5986]], "relaxed_in": "r²SCAN", "starting_structure": "a measured one from the Crystallography Open Database"}, "ground_state": {"method": "r²SCAN", "program": "dft", "energy_above_hull_meV_per_atom": 0, "magnetic_order": "none"}, "notes_on_the_results": {"notes": ["In its harmonic spectrum, by frozen waves, a mode at Γ or on the zone's boundary is too soft, beside the calculation's noise, to be sure of its frequency or that it's real."]}, "run_times": {"this_property": ["r²SCAN relaxation in a fixed cell, 5 runs (30 atoms, 108 k-points): from 16 s (4 steps) to 32 s (6 steps) on 16 vCPUs (AMD EPYC), summing to 1.9 min.", "r²SCAN DFPT Γ-point phonons with their ground state, 3 runs (30 atoms, 32 k-points): 93 s to 2.4 min each on 16 vCPUs (Intel Xeon), summing to 5.9 min.", "Together these used 2.1 vCPU-hours."]}}